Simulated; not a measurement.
{"formula": "Ca7Pd2Au2", "space_group": "Imm2", "property": "electric field gradients and quadrupole couplings", "method": {"name": "r²SCAN", "program": "our DFT code", "known_error": "These runs use's own PAW data, which differ from the ground state's."}, "notes": ["The gradients are for atoms at rest. Vzz is the tensor's principal value of largest size. A coupling is the size of eQVzz/h, for the isotope's tabulated quadrupole moment Q (Stone, IAEA, INDC(NDS)-0833, 2021). A site's number counts its element's sites in the structure's order.", "Spin–orbit coupling is left out, which can move the gradients at and beside Au. In our tests it moved some heavy elements' by next to nothing, and Bi's in Bi₂Se₃ by over half."], "caution": "Some of these results are doubtful; see the notes after them.", "structure": {"cell": {"a": 4.178, "b": 15.376, "c": 9.5}, "sites": [["Ca", "2a", 0, 0, 0], ["Ca", "4d", 0, 0.1157, 0.4067], ["Ca", "4d", 0, 0.3149, 0.617], ["Ca", "4d", 0, 0.3632, 0.2397], ["Pd", "4d", 0, 0.237, 0.9169], ["Au", "2a", 0, 0, 0.6709], ["Au", "2b", 0, 0.5, 0.7343]], "relaxed_in": "r²SCAN", "starting_structure": "a calculated one from the Alexandria database"}, "values": {"sites": {"Ca1": {"Vzz_1e21_V_per_m2": 1.43, "asymmetry": 0.77, "isotope": "43Ca", "quadrupole_coupling_size_MHz": 1.41, "highest_NQR_line_MHz": 0.283}, "Ca2": {"Vzz_1e21_V_per_m2": 1.09, "asymmetry": 0.13, "isotope": "43Ca", "quadrupole_coupling_size_MHz": 1.08, "highest_NQR_line_MHz": 0.231}, "Ca3": {"Vzz_1e21_V_per_m2": -1.04, "asymmetry": 0.75, "isotope": "43Ca", "quadrupole_coupling_size_MHz": 1.02, "highest_NQR_line_MHz": 0.206}, "Ca4": {"Vzz_1e21_V_per_m2": 1.96, "asymmetry": 0.54, "isotope": "43Ca", "quadrupole_coupling_size_MHz": 1.94, "highest_NQR_line_MHz": 0.403}, "Pd": {"Vzz_1e21_V_per_m2": -4.08, "asymmetry": 0.67, "isotope": "105Pd", "quadrupole_coupling_size_MHz": 65.2, "highest_NQR_line_MHz": 18.2}, "Au1": {"Vzz_1e21_V_per_m2": 2.9, "asymmetry": 0.66, "Vzz_axis": "along a", "isotope": "197Au", "quadrupole_coupling_size_MHz": 38.3, "highest_NQR_line_MHz": 20.5}, "Au2": {"Vzz_1e21_V_per_m2": -2.72, "asymmetry": 0.29, "Vzz_axis": "along a", "isotope": "197Au", "quadrupole_coupling_size_MHz": 36.0, "highest_NQR_line_MHz": 18.3}}}, "ground_state": {"method": "r²SCAN", "program": "our DFT code", "energy_above_hull_meV_per_atom": 19, "magnetic_order": "none"}, "notes_on_the_results": {"notes": ["At Au1, a coarser mesh of k-points changes the gradient by 6%.", "By Löwdin's projections in our DFT code, Au1's d orbitals hold 9.71 electrons, and dxy + dx²−y² − (dxz + dyz)/2 − dz² is −0.02, with z along the axis of Vzz; Au2's d orbitals hold 9.70 electrons, and dxy + dx²−y² − (dxz + dyz)/2 − dz² is −0.01, with z along the axis of Vzz. These counts move charge from anions to cations, so they compare only between sites with like neighbours, and to about 0.03 electron. A positive imbalance makes Vzz more positive, but uneven p orbitals, which aren't counted, often outweigh it.", "The gradient at Pd is what is left of large parts that cancel. In our repeats of gradients over 0.3 × 10²¹ V/m² that passed our other checks, our DFT code's and VASP's sizes differed by over a quarter at 3 of 36 sites of Pd.", "The gradient at Au1 and Au2 is less sure than the known error says. Those of linear gold(I) were 11 to 38% too small, and those of square-planar gold(III) up to 1.9 mm/s off, most of all where the measured one is near zero.", "At Ca1, Ca2, Ca3, Ca4 and Pd, a coarser mesh of k-points may change the gradient by up to a quarter, or by 0.04 × 10²¹ V/m² where it is small."]}, "run_times": {"this_property": ["Our DFT code, r²SCAN single point with electric field gradients (11 atoms, 675 k-points): 3.9 min on 4 vCPUs (Intel Xeon).", "Our DFT code, r²SCAN single point with electric field gradients on a coarser k-mesh as a check (11 atoms, 288 k-points): 83 s on 4 vCPUs (Intel Xeon).", "Our DFT code, r²SCAN single point (11 atoms, 288 k-points): 61 s on 4 vCPUs (AMD EPYC).", "Together these used 25 vCPU-minutes."]}}